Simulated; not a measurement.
{"formula": "W2MoTe2S4", "space_group": "P3m1", "property": "refractive index and optical absorption", "method": {"name": "r²SCAN+rVV10 by independent particles, moved to HSE06's gap, without excitons, local fields, phonons or spin–orbit coupling", "program": "dft", "known_error": "In our tests on 54 crystals with direct gaps over 1.2 eV, it missed the refractive index measured below the gap by 3% on average, while Abbe numbers were about a quarter too high, and absorption near the edge was often only half the measured."}, "notes": ["Local fields would lower the index and the absorption most for light polarised perpendicular to its layers. In our tests on four layered semiconductors, that index less the one within the layers was 0.2 to 0.6 too high, so a large birefringence may be half the real one, and a small one many times too small or of the wrong sign. If p, d or f levels of W and Te form a band edge, spin–orbit coupling mixes them, which can brighten a weak or forbidden transition, though not one that parity forbids, and can shrink the spread between polarisations."], "caution": "Some of these results are doubtful; see the notes after them.", "structure": {"cell": {"a": 3.275, "c": 20.295}, "sites": [["W", "1a", 0, 0, 0], ["W", "1b", "1/3", "2/3", 0.3038], ["Mo", "1a", 0, 0, 0.637], ["Te", "1b", "1/3", "2/3", 0.5432], ["Te", "1b", "1/3", "2/3", 0.7307], ["S", "1a", 0, 0, 0.2285], ["S", "1a", 0, 0, 0.3791], ["S", "1b", "1/3", "2/3", 0.0753], ["S", "1b", "1/3", "2/3", 0.9247]], "relaxed_in": "r²SCAN+rVV10", "starting_structure": "a calculated one from the Alexandria database"}, "values": {"refractive_index_at_long_wavelengths": 3.67, "electronic_permittivity": 13.6, "refractive_index_at_589_nm": 4.3, "refractive_index_at_589_nm_by_polarisation": {"across c": 4.76, "along c": 3.36}, "birefringence_at_long_wavelengths": 0.948, "birefringence_at_589_nm": 1.402, "abbe_number": null, "onset_of_direct_absorption_at_1_per_μm_eV": 1.19, "onset_above_band_gap_eV": 1.04, "onset_of_direct_absorption_at_10_per_μm_eV": 1.55, "direct_absorption_at_589_nm_per_μm": 22, "efficiency_of_an_ideal_solar_cell_0.5_μm_thick_by_direct_absorption_percent": 0.3}, "ground_state": {"method": "r²SCAN+rVV10", "program": "dft", "energy_above_hull_meV_per_atom": 88, "magnetic_order": "none"}, "notes_on_the_results": {"notes": ["Every transition is moved up by 0.17 eV, which makes the least direct gap 0.65 eV, as in HSE06. The band gap in HSE06 is 0.15 eV, and without phonons nothing is absorbed between the two.", "The transition across r²SCAN+rVV10's least direct gap, at H, is forbidden or nearly so: its Kane energy 2|p|²/m is under 0.01 eV. The first transition at that point whose mean Kane energy is 1 eV or more lies 1.11 eV higher.", "Direct absorption that is under 1 per μm, but can still matter in a thick piece, begins at the least direct gap of 0.65 eV.", "Some polarisation reaches 1 per μm at 1.19 eV, and at 1.55 eV all of them do, a spread of 0.36 eV. By axis, it is first reached at 1.19 eV across c and 1.55 eV along c.", "Up to 8 eV, the mean ε₂, smoothed by 0.1 eV, has peaks of 8.2 at 2.1 eV, 15 at 3.6 eV and 13 at 5.1 eV.", "Light of 589 nm lies above the direct gap, so the index there is the real part of a complex one, which we haven't tested and which can change fast with the wavelength. The mean index rises by 0.1290 from 656 to 486 nm, for an Abbe number of 25.4, which doesn't count, since the crystal absorbs at or near those wavelengths.", "The mean indices, the absorption, its onsets and the efficiency are from n and k averaged over the three principal polarisations, whose permittivities are the eigenvalues of the complex tensor. The electronic permittivity is the mean of those eigenvalues in the static limit, and so needn't be the mean index squared. At 589 nm the three polarisations have indices of 3.36, 4.76 and 4.76, and coefficients 4πk/λ of 5.7, 30 and 30 per μm. Where the polarisations differ much, a real film or powder can be far from their mean, depending on its grains' size and orientation.", "Sunlight (AM1.5G) offers 69.0 mA/cm² above the band gap of 0.15 eV, of which a film 500 nm thick on a mirror, with no reflection at its front, absorbs 41.0 by direct transitions. With only the radiative loss of a perfect absorber with that gap, a film's efficiency would be 0.3%. With so indirect a gap a real film also absorbs with a phonon's help, as silicon does, and could be far more efficient.", "Spin–orbit coupling, which is left out, narrows the least direct gap by 0.18 eV, and may move the onsets by as much. A solar cell's efficiency could be far from this one.", "The onsets share the error of HSE06's gap. In our tests on 27 semiconductors to which it gave under 1 eV, HSE06 missed the measured gap by 0.2 eV on average.", "The remaining notes are on the crystal's structure and ground state.", "In r²SCAN+rVV10, a gap as narrow as this crystal's is often half the real one, or less.", "Spin–orbit coupling takes the ground state's density of states at the Fermi level from 0.00 to 0.04 per eV per atom."]}, "run_times": {"this_property": ["HSE06 single point with band energies, 2 runs (9 atoms, 144 k-points, bands at 3 k-points): 55 to 61 s each on 16 vCPUs (AMD EPYC).", "HSE06 single point (9 atoms, 144 k-points): 24 s on 16 vCPUs (AMD EPYC).", "r²SCAN+rVV10 single point with independent-particle optics (9 atoms, 441 k-points, 101 bands, k·p interpolation between the k-points): 70 s on 4 vCPUs (AMD EPYC).", "r²SCAN+rVV10 single point with independent-particle optics (9 atoms, 441 k-points, 1 k-point for the optics, 27 empty bands): 53 s on 4 vCPUs (AMD EPYC).", "Together these used 46 vCPU-minutes."]}}